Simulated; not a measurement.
{"formula": "C16H13F6N5O", "space_group": "P1", "property": "spin–orbit splittings at the band edges", "method": {"name": "r²SCAN with spin–orbit coupling", "program": "dft", "known_error": "In our tests on 11 semiconductors with no atom heavier than tellurium, r²SCAN's split-off energies were typically 5% under the measured ones (in Carrier and Wei, arXiv:cond-mat/0403409), while its gaps are usually too narrow, and its spin splittings have had only one test against measurement (Sakano et al., arXiv:1205.3005)."}, "notes": ["The bands, and so the gap, were made self-consistent with spin–orbit coupling, with no atom moved.", "Coordinates of k are in the reciprocal axes of the conventional cell.", "The remaining notes are on the crystal's structure and ground state.", "In a crystal of molecules, the gap in r²SCAN+rVV10 was typically 35 to 45% narrower than by G₀W₀ in our tests."], "values": {"r²SCAN_gap_without_the_coupling_eV": 3.94, "r²SCAN_gap_with_the_coupling_eV": 3.94, "valence_top_at": "zone-boundary point k = (0.5, 0, 0)", "conduction_bottom_at": "zone-boundary point k = (0, 0.5, 0)", "valence_spin_splitting_meV": 0, "valence_spin_splitting_coefficient_α_eV_Å": "under 0.05", "conduction_spin_splitting_meV": 0, "conduction_spin_splitting_coefficient_α_eV_Å": "under 0.05"}, "structure": {"cell": {"a": 4.562, "b": 5.583, "c": 15.084, "alpha": 97.84, "beta": 90.84, "gamma": 91.79}, "sites": [["C", "1a", 0, 0, 0], ["C", "1a", -0.0058, 0.3372, 0.1583], ["C", "1a", 0.0325, 0.9819, 0.3582], ["C", "1a", 0.0827, 0.2904, 0.4861], ["C", "1a", 0.1182, 0.2407, 0.8373], ["C", "1a", 0.161, 0.0691, 0.4403], ["C", "1a", 0.1634, 0.3977, 0.0787], ["C", "1a", 0.2979, 0.2798, 0.9237], ["C", "1a", 0.6919, 0.0291, 0.2283], ["C", "1a", 0.7528, 0.3351, 0.3673], ["C", "1a", 0.7808, 0.9297, 0.6735], ["C", "1a", 0.7798, 0.8826, 0.7685], ["C", "1a", 0.8228, 0.1145, 0.3194], ["C", "1a", 0.8774, 0.9113, 0.9089], ["C", "1a", 0.8758, 0.4265, 0.4498], ["C", "1a", 0.9063, 0.0704, 0.1546], ["H", "1a", 0.0987, 0.8086, 0.3243], ["H", "1a", 0.1028, 0.9661, 0.1636], ["H", "1a", 0.1264, 0.4038, 0.2179], ["H", "1a", 0.1857, 0.8863, 0.0129], ["H", "1a", 0.2605, 0.2275, 0.7795], ["H", "1a", 0.399, 0.4605, 0.9335], ["H", "1a", 0.4728, 0.1499, 0.9208], ["H", "1a", 0.4934, 0.1269, 0.2185], ["H", "1a", 0.6296, 0.8367, 0.2223], ["H", "1a", 0.6814, 0.8238, 0.0611], ["H", "1a", 0.813, 0.5989, 0.4846], ["H", "1a", 0.7945, 0.4424, 0.1601], ["H", "1a", 0.9679, 0.3869, 0.8334], ["O", "1a", 0.3235, 0.5816, 0.0845], ["N", "1a", 0.1184, 0.248, 0.0004], ["N", "1a", 0.6274, 0.709, 0.7988], ["N", "1a", 0.6909, 0.7278, 0.8887], ["N", "1a", 0.7741, 0.9938, 0.066], ["N", "1a", 0.9423, 0.0154, 0.8353], ["F", "1a", 0.0549, 0.9277, 0.6416], ["F", "1a", 0.2111, 0.3717, 0.565], ["F", "1a", 0.3644, 0.9417, 0.4764], ["F", "1a", 0.554, 0.472, 0.3314], ["F", "1a", 0.6185, 0.7624, 0.6222], ["F", "1a", 0.6759, 0.1488, 0.6655]], "relaxed_in": "r²SCAN+rVV10", "starting_structure": "a measured one from the Crystallography Open Database"}, "ground_state": {"method": "r²SCAN+rVV10", "program": "dft", "energy_above_hull_meV_per_atom": 314, "magnetic_order": "none"}, "notes_on_the_results": {"notes": ["Without the coupling, neither edge is a threefold level that lies clear of the other bands, so no split-off energy is given.", "Spins at the valence edge: the band's two branches lie within 1 meV of each other. Near the zone-boundary point k = (0.5, 0, 0) they have no splitting that is linear in k, or one with a coefficient under 0.05 eV Å.", "Spins at the conduction edge: the band's two branches lie within 1 meV of each other. Near the zone-boundary point k = (0, 0.5, 0) they have no splitting that is linear in k, or one with a coefficient under 0.05 eV Å."]}, "run_times": {"this_property": ["r²SCAN single point, 2 runs (41 atoms): 11 s (32 k-points) and 26 s (112 k-points) on 16 vCPUs (AMD EPYC).", "r²SCAN single point with band energies, 2 runs (41 atoms, 32 k-points): 15 s (bands at 14 k-points) and 23 s (bands at 77 k-points) on 16 vCPUs (AMD EPYC).", "r²SCAN+SOC single point with band energies (41 atoms, 32 k-points, with a search for the band edges over many further k-points): 2.4 min on 16 vCPUs (AMD EPYC).", "Together these used 58 vCPU-minutes."]}}